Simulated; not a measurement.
{"formula": "MgNi2Ge2", "space_group": "I4/mmm", "property": "optical response and colour of a metal", "method": {"name": "r²SCAN", "program": "dft", "known_error": "In our tests on 21 metals, its reflectance near 633 nm missed the measured one by 4 percentage points in the median, but by 19 to 28 in copper, TiN and AuAl₂, and in an earlier test by 38 in VN."}, "notes": ["The spectrum is that of independent particles, without local fields or spin–orbit coupling. The free electrons' damping isn't calculated, but taken as 0.1 eV. The transitions between bands are smeared by 0.1 eV, and their lifetimes, which would smooth peaks and dips, are left out.", "A reflectance is a flat surface's at normal incidence, and the colour is that of its mirror reflection in daylight. They and ε are means over polarisations. The film is free-standing and has that mean ε, and the sunlight is AM1.5G. The sphere is far smaller than the wavelength, and a value for a range is a mean over photon energy. The dip is the lowest clear local minimum from 390 to 750 nm, and its place is only rough.", "The lowest plasmon is taken as the first energy at which ε₁ rises through zero with an ε₂ under 2, or under 5 if that zero is sharp. The strongest peak of energy loss can lie far higher. Over 8 eV ε₁ often grazes zero, so the plasmon can be many eV wide, and another zero could have counted. Its energy hasn't been tested against measurement."], "values": {"unscreened_plasma_energy_of_free_electrons_eV": 5.48, "least_unscreened_plasma_energy_over_polarisations_eV": 5.22, "polarisation_of_plasmon_and_onset": "along c", "lowest_plasmon_eV": 16.34, "interband_onset_eV": null, "reflectance_percent": {"450 nm": 38, "550 nm": 53, "633 nm": 65, "650 nm": 65}, "permittivity_at_633_nm": {"ε1": -8.4, "ε2": 13}, "dip_in_reflectance": {"wavelength_nm": 460, "reflectance_percent": 37}, "interband_ε2": {"0.5 eV": 55, "0.75 eV": 39, "1 eV": 35, "1.25 eV": 29, "1.5 eV": 19, "2 eV": 12, "3 eV": 12, "5 eV": 6.9}, "plasmonic_quality_−ε1/ε2_at_633_nm": 0.64, "colour_CIELAB": {"L*": 78, "a*": 7, "b*": 16, "C*": 18}, "sunlight_absorbed_by_an_opaque_piece_percent": 37, "daylight_through_a_10_nm_film_percent": 40, "width_of_hyperbolic_range_eV": 0.0, "absorption_of_a_small_sphere_in_water_um2_per_um3": {"400 to 700 nm": 21, "700 to 1350 nm": 4.9}, "mean_interband_ε2_from_800_to_2500_nm": 34}, "structure": {"cell": {"a": 3.905, "c": 9.898}, "sites": [["Mg", "2a", 0, 0, 0], ["Ni", "4d", 0, 0.5, 0.25], ["Ge", "4e", 0, 0, 0.3772]], "relaxed_in": "r²SCAN", "starting_structure": "a calculated one from the Alexandria database"}, "ground_state": {"method": "r²SCAN", "program": "dft", "energy_above_hull_meV_per_atom": 101, "magnetic_order": "none"}, "notes_on_the_results": {"notes": ["The free electrons' plasma energy is 5.48 eV (5.2 across c and 6.0 along c). The plasmon is given for light polarised along c, where the crystal conducts best. That polarisation's ε₁ first rises through zero at 2.45 eV, but with an ε₂ of 6.7 that is too damped to count as a plasmon. The lowest zero that is sharp, or has little loss, is the plasmon at 16.34 eV.", "Up to 8 eV, the mean ε₂ of the transitions between bands has a local peak of 13 at 3.3 eV. For light polarised along c, the ε₂ of the transitions between bands is already over 1 at 0.3 eV, the lowest energy that is looked at, so no onset is given. A clear window, in which it stays under 1 just above the plasmon, is looked for only where the plasmon lies under 5 eV.", "At 633 nm, by axis, ε is −6.3 + 16i across c and −13 + 7.9i along c. Depending on the polarisation, it reflects 59% across c and 77% along c, a contrast of 18 points.", "Between 0.5 and 5 eV, a small sphere of it in water absorbs with its most prominent peak at 2.31 eV, where its cross-section for each volume is 31 μm² per μm³ and ε is −3.0 + 5.4i. By 5 eV that cross-section has risen further, to 68. The sphere's plasmon needs ε₁ near −3.5 and a small ε₂.", "From 5.13 eV to 5.64 eV, ε₁ is negative for one polarisation and positive for another, and that is the widest of several such stretches. But to count as hyperbolic it has to be larger in size than ε₂ in both, and no such range is 0.05 eV wide. Within that stretch it comes nearest at 5.32 eV, where ε is 0.27 + 7.1i across c and −2.9 + 5.9i along c."]}, "run_times": {"this_property": ["r²SCAN single point with independent-particle optics (5 atoms, 864 k-points, 73 bands, k·p interpolation between the k-points): 75 s on 4 vCPUs (Intel Xeon)."]}}